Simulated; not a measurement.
{"formula": "Zr2Rh3In", "space_group": "P-3m1", "property": "plasma frequency and Fermi velocity", "method": {"name": "r²SCAN", "program": "The DFT code and BoltzTraP2 26.3.1", "known_error": "In our tests on 28 metals, its plasma frequencies missed the measured ones by 13% in the median and were mostly too high, most of all in the magnets Fe and FeSn, at 1.7 and 2.6 times the measured."}, "notes": ["BoltzTraP2 interpolated the bands from 846 irreducible k-points. The sums over the Fermi surface are at 300 K, without spin–orbit coupling. The plasma frequency is Drude's, unscreened. All electrons are taken to have one mean free path λ, which isn't calculated. Correlations that make electrons heavier are left out."], "values": {"plasma_frequency_eV": 3.25, "rms_fermi_velocity_1e5_m_per_s": 2.86, "resistivity_times_mean_free_path_1e-16_ohm_m2": 14.5, "lowest_plasma_frequency_eV": 3.18, "highest_plasma_frequency_eV": 3.39, "resistivity_times_mean_free_path_along_best_axis_1e-16_ohm_m2": 12.9, "resistivity_times_mean_free_path_along_worst_axis_1e-16_ohm_m2": 15.4}, "structure": {"cell": {"a": 4.603, "c": 11.302}, "sites": [["Zr", "1a", 0, 0, 0], ["Zr", "1b", 0, 0, 0.5], ["Zr", "2d", "1/3", "2/3", 0.1771], ["Rh", "2c", 0, 0, 0.2421], ["Rh", "2d", "1/3", "2/3", 0.4213], ["Rh", "2d", "1/3", "2/3", 0.9258], ["In", "2d", "1/3", "2/3", 0.6669]], "relaxed_in": "r²SCAN", "starting_structure": "a calculated one from the Alexandria database"}, "ground_state": {"method": "r²SCAN", "program": "dft", "energy_above_hull_meV_per_atom": 44, "magnetic_order": "none"}, "notes_on_the_results": {"notes": ["The plasma frequency is 3.18 eV in the ab plane and 3.39 along c, with a root mean square of 3.25. On their own k-mesh, these sums have 0.86 states per eV and atom at the Fermi level.", "The resistivity times λ is 15.4 × 10⁻¹⁶ Ω m² in the ab plane and 12.9 along c, with a harmonic mean of 14.5."]}, "run_times": {"this_property": ["r²SCAN single point with band energies (12 atoms, 243 k-points, bands at 50 k-points): 21 s on 4 vCPUs (Intel Xeon).", "r²SCAN single point with band energies, 6 runs (12 atoms, 243 k-points): from 8 s (bands at 119 k-points) to 21 s (bands at 846 k-points) on 16 vCPUs, summing to 96 s.", "BoltzTraP2, band interpolation and Boltzmann transport, 4 runs (12 atoms, 8 bands): from 2 s (50 irreducible k-points) to 6 s (846 irreducible k-points) on 4 vCPUs (AMD EPYC), summing to 14 s.", "Together these used 28 vCPU-minutes."]}}